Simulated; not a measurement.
{"formula": "NaNpCl6", "space_group": "C2/m", "property": "one free layer's structure and bands, and the energy to peel it off the crystal", "method": {"name": "r²SCAN+rVV10, with HSE06 for the gap that is marked so", "program": "dft", "known_error": "Layers with moments or a Hubbard U are all but untested against measurement, and in our tests of r²SCAN+rVV10 on others its exfoliation energies lay within the wide scatter of measurements for three crystals and 35% under the one measurement for a fourth, the gaps of 11 monolayers were on average a fifth narrower than tunnelling spectra give on a substrate (which itself narrows them), and the ionisation energies of three dichalcogenides were within 0.15 eV of the usual values on a substrate, so that with the narrow gaps their affinities came out 0.4 to 0.6 eV too large, while wide-gap BN's ionisation energy was 1.5 eV too small. Those tests were all without HSE06."}, "notes": ["Here k is in the reciprocal vectors of the layer's cell.", "The f electrons may fill other orbitals in each run in HSE06 or with spin–orbit coupling, which isn't checked, so those gaps are less sure.", "The layer's other figures leave out spin–orbit coupling.", "The free layer keeps the order of spins that it has within the crystal, and no other was tried.", "The shortest contact between the crystal's layers is Cl–Cl.", "The layer was relaxed with about 14 Å of vacuum between its images, keeping its symmetry, and wasn't tested for distortions or unstable vibrations. Its cell is converged to about 0.3% by its stress, with any steps made between relaxations in fixed cells.", "The space group and the ground state are the bulk crystal's, as are the sizes of the errors in the later notes, though their warnings about the method hold for the layer too.", "The remaining notes are on the crystal's structure and ground state.", "A partly filled 5f shell has several states in r²SCAN, and a calculation can end in one that is up to 0.1 eV per atom above the lowest, with another gap and another ranking of the magnetic orders.", "The ground state's moments on neptunium are the spins alone, without the orbital moments that spin–orbit coupling brings. The real moments on neptunium, and their order, may be quite different, or they may vanish.", "r²SCAN puts the filled 5f levels of neptunium too high and the empty ones too low, so the real gap may be much wider than r²SCAN's, as it was by 1.5 to 2 eV in our tests of three dioxides.", "With spin–orbit coupling a gap in r²SCAN+rVV10 is usually too narrow, so it needn't be nearer the real one than the gap without.", "r²SCAN+rVV10 can choose the wrong magnetic order, or give one to a crystal that really has none."], "caution": "Some of these results are doubtful; see the notes after them.", "structure": {"free_layer": {"layer_group_in_its_standard_setting": "p112/m", "cell": {"a": 6.81, "b": 6.397, "gamma": 106.59}, "columns": ["element", "x", "y", "height_Å", "moment_within_its_sphere_μB"], "atoms": [["Na", 0.0, 0.0, 0.0, 0.0], ["Np", 0.5, 0.5, 0.0, 2.14], ["Cl", 0.2829, 0.2656, -1.772, -0.07], ["Cl", 0.7171, 0.7344, -1.772, -0.07], ["Cl", 0.2597, 0.7378, 0.0, -0.02], ["Cl", 0.7403, 0.2622, 0.0, -0.02], ["Cl", 0.2829, 0.2656, 1.772, -0.07], ["Cl", 0.7171, 0.7344, 1.772, -0.07]], "relaxed_in": "r²SCAN+rVV10"}, "bulk_crystal": {"cell": {"a": 6.65, "b": 10.794, "c": 6.542, "beta": 106.35}, "sites": [["Na", "2a", 0, 0, 0], ["Np", "2d", 0, 0.5, 0.5], ["Cl", "4i", 0.2465, 0, 0.7213], ["Cl", "8j", 0.2141, 0.3372, 0.743]], "relaxed_in": "r²SCAN+rVV10", "starting_structure": "a calculated one from the Alexandria database"}}, "values": {"exfoliation_energy_meV_per_Å2": 12.0, "exfoliation_energy_meV_per_atom": 63, "layer_band_gap_eV": 0.94, "layer_gap_is_direct": null, "layer_least_direct_gap_within_one_spin_eV": 0.95, "layer_least_direct_gap_at": "k = (0, 0.5)", "layer_band_gap_hse06_eV": 2.59, "layer_band_gap_with_spin_orbit_eV": 0.94, "layer_ionisation_energy_eV": 7.41, "layer_electron_affinity_eV": 6.47, "layer_magnetic_order": "ferromagnetic", "layer_net_moment_μB_per_formula_unit": 2.0, "layer_thickness_between_outermost_nuclei_Å": 3.54, "layer_strain_when_freed_percent": {"least": -4.0, "greatest": 4.2}, "layer_spacing_in_the_crystal_Å": 5.4, "shortest_contact_between_layers_Å": 3.65}, "ground_state": {"method": "r²SCAN+rVV10", "program": "dft", "energy_above_hull_meV_per_atom": 23, "magnetic_order": "ferromagnetic", "kind_of_order_is_decided_in_this_method": false}, "notes_on_the_results": {"notes": ["The layer's gap comes out indirect, with its valence top at Γ and its conduction bottom at k = (0.5, 0), but by under 0.1 eV, too little for the method to settle.", "In HSE06, by the DFT code, at the same positions and without spin–orbit coupling, the layer's gap is 2.59 eV. The crystal's gap in HSE06 is 2.38 eV.", "In the DFT code's r²SCAN+rVV10, the layer's gap is 0.94 eV with spin–orbit coupling and 0.94 eV without. The run with the coupling was started with the spins along the layer's normal.", "The layer keeps about the crystal's gap, which suggests that its f electrons fill the same orbitals. If they don't, the exfoliation energy may be far off.", "The remaining notes are on the crystal's structure and ground state.", "The magnetic order is undecided, since the states that were compared may fill their orbitals differently."]}, "run_times": {"this_property": ["r²SCAN+rVV10 single point, 6 runs (8 atoms, 175 k-points, spin-polarised): 31 to 81 s each on 16 vCPUs, summing to 4.8 min.", "r²SCAN+rVV10 single point, 2 runs (8 atoms, 25 k-points, spin-polarised, cell with vacuum): 2.1 min each on 4 vCPUs (Intel Xeon).", "r²SCAN+rVV10 relaxation in a fixed cell, 8 runs (8 atoms, 25 k-points, spin-polarised, cell with vacuum): from 38 s (3 steps) to 2.0 min (5 steps) on 16 vCPUs, summing to 8.0 min.", "r²SCAN+rVV10 single point with band energies, 7 runs (8 atoms, spin-polarised, cell with vacuum): from 29 s (20 k-points, bands at 18 k-points) to 95 s (25 k-points, bands at 112 k-points) on 16 vCPUs, summing to 5.9 min.", "HSE06 single point with band energies, 2 runs (8 atoms, 10 k-points, bands at 4 k-points, spin-polarised, cell with vacuum): 5.6 to 6.4 min each on 32 vCPUs (Intel Xeon).", "HSE06 single point with band energies, 2 runs (8 atoms, 30 k-points, bands at 2 k-points, spin-polarised): 90 s to 1.7 min each on 16 vCPUs (AMD EPYC).", "PBEsol+U single point, 4 runs (8 atoms, spin-polarised): from 5 s (18 k-points) to 33 s (6 k-points, cell with vacuum) on 4 vCPUs, summing to 62 s.", "PBEsol+U search for the lowest filling of the orbitals, 2 runs (8 atoms, spin-polarised, light settings): 20 s (18 k-points) and 44 s (6 k-points, cell with vacuum) on 4 vCPUs.", "r²SCAN+rVV10+SOC single point with band energies (8 atoms, 20 k-points, bands at 18 k-points, cell with vacuum): 2.6 min on 16 vCPUs (AMD EPYC).", "Together these used 13 vCPU-hours."]}}